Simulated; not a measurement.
{"formula": "Cr2O3", "space_group": "R-3c", "property": "the elastic constants, and the bulk, shear and Young's moduli, in a hybrid", "method": {"name": "small strains in a hybrid, starting from the crystal as relaxed in B3LYP", "program": "dft", "run_in": "B3LYP", "as_run": ["The DFT code strained the relaxed crystal in B3LYP. Its stresses aren't corrected for its coarse k-mesh, since r²SCAN may not hold this insulator's state."], "in_general": "The crystal is strained slightly along each independent direction, in the hybrid that relaxed it and its own magnetic order. Each cell's atoms are relaxed on a coarse k-mesh, and r²SCAN's change of stress on a fine one corrects for that, except in a magnetic or correlated insulator, or where a strain nearly closes r²SCAN's gap. The moduli are Hill's means at 0 K. The DFT code relaxes the crystal and each strained cell's atoms, and gives the stresses. Our own scripts combine them and fit the constants."}, "caution": "Some of these results are doubtful; see the notes after them.", "values": {"bulk_modulus_in_GPa": 225, "shear_modulus_in_GPa": 124, "Young's_modulus_in_GPa": 313}, "structure": {"cell": {"a": 4.991, "c": 13.712}, "sites": [["Cr", "12c", 0, 0, 0.1525], ["O", "18e", 0.3055, 0, 0.25]], "relaxed_in": "B3LYP", "starting_structure": "a measured one from the Crystallography Open Database"}, "notes_on_the_results": {"notes": ["The DFT code strained the relaxed crystal in B3LYP. Its stresses aren't corrected for its coarse k-mesh, since r²SCAN may not hold this insulator's state.", "Elastic constants in GPa (atoms relaxed under strains of about 1%, x along a and y in the plane of a and b): C₁₁ = 371, C₁₂ = 143, C₁₃ = 161, C₃₃ = 356, C₄₄ = 154, C₁₄ = −16.4.", "A polycrystal, by Hill's mean: bulk modulus 225 GPa, shear modulus 124 GPa, Young's modulus 313 GPa, Poisson's ratio 0.27."]}, "run_times": {"this_calculation": ["B3LYP relaxation in a fixed cell for the elastic constants, 5 runs (10 atoms, 4×4×4 k-mesh, spin-polarised): from 98 s (3 steps) to 3.4 min (5 steps) on 16 vCPUs (AMD EPYC), summing to 14 min."]}}